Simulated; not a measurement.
{"formula": "YScO3", "space_group": "P6_3cm", "property": "point defect", "of": {"defect": "interstitial O"}, "method": {"name": "HSE06 supercell at one k-point, with the atoms held where r²SCAN left them after a search in PBEsol, and corrected for its size", "program": "VASP 6.6.1, with our DFT code for the band gap and the permittivities, and pydefect 0.10.1 for the correction"}, "notes": ["Charges from +2 to −2 were calculated, in a supercell of 90 atoms whose images lie 10.7 Å apart. There, at one mean-value k-point, away from Γ, VASP relaxed 18 defect structures with PBEsol, and then, with r²SCAN, the best at each charge that the defect held. A relaxation stops, often at its first step in the second functional, once it is predicted to gain under 4 meV more in the first or 8 meV in the second, and that gain is counted. One that runs out of steps may have up to 50 meV left. The size correction (after Kumagai and Oba) uses a static permittivity of 13.2 to 19.0 by axis.", "Each charge's spin was chosen at a k-point that splits degenerate levels, and in PBEsol unless another came close there, so a higher one may be the true one. Only its likeliest places were calculated, so a lower one may have been missed. Only the nearest neighbours are listed, so longer bonds may be left out.", "The remaining notes are on the crystal's structure and ground state.", "The gap in r²SCAN is typically 20 to 30% too narrow, by our tests."], "caution": "Some of these results are doubtful; see the notes after them.", "values": {"host_band_gap_eV": 4.88, "stable_charges": [1, 0, -2], "transition_levels": [{"charges": "+1/0", "above_valence_band_eV": 0.56, "below_conduction_band_eV": 4.31}, {"charges": "0/-2", "above_valence_band_eV": 2.05, "below_conduction_band_eV": 2.83}]}, "structure": {"cell": {"a": 6.168, "c": 12.178}, "sites": [["Y", "2a", 0, 0, 0], ["Y", "4b", "1/3", "2/3", 0.0382], ["Sc", "6c", 0.3337, 0, 0.2726], ["O", "2a", 0, 0, 0.2979], ["O", "4b", "1/3", "2/3", 0.2532], ["O", "6c", 0.3081, 0, 0.105], ["O", "6c", 0.3588, 0, 0.4392]], "relaxed_in": "r²SCAN", "starting_structure": "a calculated one from the Materials Project"}, "ground_state": {"method": "r²SCAN", "program": "our DFT code", "energy_above_hull_meV_per_atom": 24, "magnetic_order": "none"}, "notes_on_the_results": {"notes": ["VASP then ran HSE06 on four of the defect's structures and on the perfect cell, with the atoms held. Those are the states that were stable in r²SCAN or might become so, and the hybrid hasn't tested any other charge. The valence-band top is the perfect cell's highest level, moved by r²SCAN's step from its k-point to the true top, and the gap of 4.9 eV is HSE06's by our DFT code.", "As the Fermi level rises through the gap, the defect's charge goes from +1 to 0, then −2. (+1/0) lies 0.56 eV above the valence-band top and 4.31 eV below the conduction-band bottom. (0/−2) lies 2.05 eV above the valence-band top and 2.83 eV below the conduction-band bottom. It takes more than one electron at once (negative U), and there the charge −1 lies 0.48 eV higher.", "Counting from the valence-band top, the study from r²SCAN's energies, in the same gap, has (+1/0) at 0.79 eV; (0/−2) at 1.93 eV.", "At a charge of −2, it has 3 Sc at 1.95 Å and 2 O at 2.35 Å. At a charge of 0, it has 1 O at 1.51 Å, and one O atom has moved 0.8 Å away from it. At a charge of +1, with one unpaired electron and 68% of the atoms' spin on two O, it has 1 O at 1.41 Å, and one O atom has moved 0.7 Å away from it.", "At a charge of +1, HSE06 leaves a force of 2.1 eV/Å, net of any in the perfect cell, on an atom, so that state might gain up to some tenths of an eV by relaxing.", "HSE06 often makes so wide a gap too narrow, by a few tenths of an eV or, in the widest, by over 2 eV, so levels may lie further from one edge or both than is given, and one just inside the true gap may be missed.", "The remaining notes are on the crystal's structure and ground state.", "Another structure of this formula, one from the Materials Project in space group Pnma, lies 9 meV per atom below the crystal."], "on_the_method": {"known_error": "This sort of defect wasn't checked systematically, but donors' levels deeper than 0.1 eV were 0.3 eV from measured ones on average, and anion vacancies' 0.5 eV."}}, "run_times": {"this_property": ["Our DFT code, r²SCAN single point (30 atoms, 32 k-points): 16 s on 4 vCPUs (AMD EPYC).", "Our DFT code, HSE06 single point with band energies (30 atoms, 18 k-points, bands at 1 k-point): 80 s on 16 vCPUs (AMD EPYC).", "Our DFT code, r²SCAN single point with band energies (30 atoms, 75 k-points, bands at 4 k-points): 20 s on 4 vCPUs (AMD EPYC).", "Our DFT code, r²SCAN DFPT Γ-point phonons, permittivity and Born charges with their ground state (30 atoms, 32 k-points, further k-points of its own for the field's response): 98 s on 16 vCPUs (AMD EPYC).", "pydefect, finite-size charge corrections, 18 runs: 2 to 3 s each on 4 vCPUs, summing to 45 s.", "Its runs, timed or not, include those on the perfect crystal, and the semilocal search for the defect's structures."]}}